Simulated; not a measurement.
{"formula": "Cu3(AsO4)2", "space_group": "P2_1/c", "property": "effective masses", "method": {"name": "r²SCAN without spin–orbit coupling or phonons, as the bare bands' conductivity masses, averaged over each edge's carriers at 300 K", "program": "The DFT code and BoltzTraP2 26.3.1"}, "notes": ["A carrier's mass is the harmonic mean over directions.", "The distance to the next band is the least at one k-point, among the states within 0.1 eV of the edge.", "The moments are held in their order, which a real crystal may have lost at 300 K. Another order, even of nearly the same energy, can halve or double a heavy mass.", "Values are capped at 50 mₑ. A heavier mass is only rough, and the interpolation's noise can make it far too light.", "The remaining notes are on the crystal's structure and ground state.", "A real form can lie above another if it is made at high pressure or temperature. DFT can also misrank two forms, as r²SCAN puts rutile above anatase, and hcp Co above bcc.", "r²SCAN can choose the wrong magnetic order, or give one to a crystal that really has none."], "caution": "Some of these results are doubtful; see the notes after them.", "values": {"electron_mass_mₑ": 4.4, "electron_masses_by_direction_mₑ": {"along c": 2.3, "along b": 4.0, "normal to the bc plane": "over 50"}, "electron_density_of_states_mass_mₑ": 4.3, "effective_density_of_conduction_states_at_300_K_per_cm3": 2.2e+20, "distance_to_the_next_conduction_band_of_its_spin_eV": 0.04, "hole_mass_mₑ": 6.2, "hole_masses_by_direction_mₑ": {"along b": 4.0, "along c": 4.4, "normal to the bc plane": "over 50"}, "hole_density_of_states_mass_mₑ": 5.2, "effective_density_of_valence_states_at_300_K_per_cm3": 3e+20, "distance_to_the_next_valence_band_of_its_spin_eV": 0.0}, "structure": {"cell": {"a": 6.303, "b": 8.654, "c": 11.357, "beta": 92.48}, "sites": [["Cu", "4e", 0.0921, 0.1906, 0.0684], ["Cu", "4e", 0.2416, 0.6609, 0.6326], ["Cu", "4e", 0.3825, 0.0271, 0.6221], ["As", "4e", 0.1037, 0.063, 0.3485], ["As", "4e", 0.4163, 0.6168, 0.3685], ["O", "4e", 0.0416, 0.2451, 0.3949], ["O", "4e", 0.0854, 0.0667, 0.6187], ["O", "4e", 0.1297, 0.0524, 0.2007], ["O", "4e", 0.2039, 0.6361, 0.4551], ["O", "4e", 0.3291, 0.5023, 0.9161], ["O", "4e", 0.3436, 0.657, 0.2247], ["O", "4e", 0.3931, 0.2437, 0.0824], ["O", "4e", 0.484, 0.0701, 0.8688]], "relaxed_in": "r²SCAN", "starting_structure": "a measured one from the Crystallography Open Database"}, "ground_state": {"method": "r²SCAN", "program": "dft", "energy_above_hull_meV_per_atom": 6, "magnetic_order": "antiferromagnetic"}, "notes_on_the_results": {"notes": ["Electrons: 2.32 mₑ along c, 3.98 along b and 180 normal to the bc plane, with a harmonic mean of 4.36. Their density-of-states mass, with all bands and valleys, is 4.28 mₑ. At the edge's own wavevector, the next band of its spin lies 0.25 eV higher. Among the states within 0.1 eV of the edge, that vertical distance falls to about 0.04 eV.", "Holes: 3.99 mₑ along b, 4.44 along c and 130 normal to the bc plane, with a harmonic mean of 6.20. Their density-of-states mass, with all bands and valleys, is 5.22 mₑ. At the edge's own wavevector, the next band of its spin lies 0.11 eV lower. Among the states within 0.1 eV of the edge, that vertical distance falls to zero.", "The gap of these bands, 1.08 eV, is well under HSE06's, 3.60, but HSE06 can overstate the gaps of such compounds, so either may be the nearer.", "The magnetic cell is twice as large as the crystal's primitive cell. That folds the bands, so the next band can be the same one, brought from another wavevector.", "The remaining notes are on the crystal's structure and ground state.", "The crystal lies 6 meV per atom above another structure of this formula, one from the Materials Project in space group P-1.", "Without a U, the gap in r²SCAN of a compound with moments on an open d shell can be several times too narrow."], "on_the_method": {"known_error": "We have no test on magnets or on bands as narrow as its electrons' and holes', whose masses depend strongly on the functional, and whose real carriers often hop as small polarons."}}, "run_times": {"this_property": ["r²SCAN single point with band energies, 13 runs (104 atoms, 30 k-points, spin-polarised): from 2.2 min (bands at 18 k-points) to 9.1 min (bands at 80 k-points) on 16 vCPUs (AMD EPYC), summing to 75 min.", "BoltzTraP2, band interpolation and Boltzmann transport (104 atoms, 54 bands, 252 irreducible k-points): 7 s on 4 vCPUs (AMD EPYC).", "Together these used 20 vCPU-hours."]}}